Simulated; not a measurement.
{"formula": "SmRhZn", "space_group": "Pnma", "property": "surface energy and work function", "of": {"face": "(0 0 1)", "termination": "Sm, with Rh at 0.55 Å beneath it as cut"}, "method": {"name": "r²SCAN on a slab", "program": "our DFT code", "known_error": "In our r²SCAN tests, work functions were 0.2 eV too low on average and up to 0.7 (37 faces of 16 crystals), and five elements' mean surface energies within 21% of measurement; compounds' are untested."}, "notes": ["The surface stress is rough: in our test on one face of a metal, it went from 0.8 to 1.9 N/m with the mesh and the thickness.", "The cut breaks 21.0 Sm–Zn (3.12 to 3.14 Å), 14.0 Sm–Rh (2.94 Å), 7.0 Rh–Zn (2.71 Å) and 7.0 Sm–Sm (3.65 Å) bonds per nm², for the two new faces together.", "The slab is bare and stoichiometric. A learned potential (PET-OMat) chose its cut and starting positions, from which r²SCAN relaxed it. A reconstruction may have been missed, and no other thickness was tried.", "The remaining notes are on the crystal's structure and ground state.", "Sm is calculated as trivalent, with its 4f electrons held in the core, so their moment and levels are left out. Its PAW file is pslibrary's, regenerated with an added f projector that was set by agreement with VASP."], "structure": {"cell": {"a": 7.015, "b": 4.064, "c": 8.121}, "sites": [["Sm", "4c", 0.0373, 0.25, 0.1868], ["Rh", "4c", 0.2594, 0.25, 0.8803], ["Zn", "4c", 0.1373, 0.25, 0.5638]], "relaxed_in": "r²SCAN", "starting_structure": "a calculated one from the Materials Project", "slab": {"atoms": 24, "thickness_A": 16.2, "surface_cell": {"a": 4.06, "b": 7.02, "gamma": 90.0}}}, "values": {"surface_energy_J_per_m2": 1.41, "work_function_eV": 2.88, "tensile_surface_stress_averaged_over_directions_N_per_m": 1.2, "outer_atoms_move_out_from_slab_middle_A": {"Sm": -0.13}}, "ground_state": {"method": "r²SCAN", "program": "our DFT code", "energy_above_hull_meV_per_atom": 0, "magnetic_order_without_4f_moments": "none"}, "notes_on_the_results": {"notes": ["Another cut of this face gives 1.37 J/m²."]}, "run_times": {"this_property": ["The learned potential PET-OMat, first guess at the structure, which DFT may not use (12 atoms): 8 s on 4 vCPUs (Intel Xeon).", "The learned potential PET-OMat, screening and relaxations of candidate slabs, 3 runs (at most 112 atoms): from 40 s (1 face) to 4.1 min (13 faces) on 16 vCPUs, summing to 5.6 min.", "Our DFT code, r²SCAN relaxation in a fixed cell, 4 runs (cell with vacuum): from 20 s (24 atoms, 45 k-points, 4 steps) to 64 s (24 atoms, 54 k-points, 5 steps) on 16 vCPUs, summing to 2.6 min.", "Our DFT code, r²SCAN single point, 7 runs: from 13 s (12 atoms, 980 k-points) to 67 s (24 atoms, 112 k-points, cell with vacuum) on 16 vCPUs, summing to 4.1 min.", "Together these used 3.3 vCPU-hours.", "These runs were for 4 cuts of its faces together."]}}